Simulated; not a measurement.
{"formula": "Rb3RuO5", "space_group": "P3_121", "property": "Mössbauer parameters", "of": {"nucleus": "99Ru"}, "method": {"name": "r²SCAN", "program": "dft", "known_error": "In our tests its isomer shifts missed 11 measured ones by 0.06 mm/s on average, of a range of 1.9."}, "notes": ["The parameters are for atoms at rest. Velocities are for the γ ray of 89.4 keV. The coupling is eQVzz, for the excited level's tabulated quadrupole moment Q of +231 mb (Stone, IAEA, INDC(NDS)-0833, 2021).", "The hyperfine field rests on the calculated magnetic order, leaves out its orbital and dipolar parts, which can be as large, and isn't given as a value. In our tests on two oxides, with parallel spins, it was 0.9 and 2.9 times the measured one.", "The isomer shift is against Ru metal, from the density at the nucleus by a straight line that is fitted to the measured shifts of 11 sites. Four of those are complex ions, which we calculated in salts of our own choice. We haven't compared this nucleus's calculated couplings with measured ones.", "The gradients are those of the magnetic state, whose order, uneven filling of the orbitals or slight distortion can give a site a gradient or an asymmetry that the structure's symmetry forbids.", "The gradient at Ru depends on how its open d shell is filled, which spin–orbit coupling, left out here, can change. In our tests on four salts of Fe with nearly degenerate d orbitals, the splittings were mostly 1.6 to 3 times too large.", "Where the asymmetry is near 1, the signs and Vzz's axis say little.", "The remaining notes are on the crystal's structure and ground state.", "r²SCAN can choose the wrong magnetic order, or give one to a crystal that really has none."], "caution": "The crystal's structure or ground state is in some doubt; see the notes after the results.", "structure": {"cell": {"a": 6.299, "c": 15.083}, "sites": [["Rb", "3a", 0.2842, 0, "1/3"], ["Rb", "6c", 0.0823, 0.3661, 0.9163], ["Ru", "3b", 0.3798, 0, "5/6"], ["O", "3b", 0.6591, 0, "5/6"], ["O", "6c", 0.1559, 0.8492, 0.9192], ["O", "6c", 0.2189, 0.7128, 0.7672]], "relaxed_in": "r²SCAN", "starting_structure": "a guess, made by putting other elements into another crystal's structure, and relaxing or resizing it with learned potentials"}, "values": {"sites": {"Ru": {"isomer_shift_mm_per_s": 0.67, "quadrupole_coupling_mm_per_s": -1.87, "Vzz_1e21_V_per_m2": -24.2, "asymmetry": 0.84, "Vzz_axis": "towards a neighbouring O", "contact_hyperfine_field_T": null}}}, "ground_state": {"method": "r²SCAN", "program": "dft", "energy_above_hull_meV_per_atom": 0, "magnetic_order": "ferrimagnetic", "kind_of_order_is_decided_in_this_method": false}, "notes_on_the_results": {"notes": ["At Ru the calculation gives a contact hyperfine field of −14.5 to +14.4 T, counted as positive along the crystal's net spin moment.", "By Löwdin's projections, Ru's d orbitals hold 5.89 electrons, and dxy + dx²−y² − (dxz + dyz)/2 − dz² is −0.17, with z along the axis of Vzz. These counts move charge from anions to cations, so they compare only between sites with like neighbours, and to about 0.03 electron. A positive imbalance makes Vzz more positive, but uneven p orbitals, which aren't counted, often outweigh it.", "The remaining notes are on the crystal's structure and ground state.", "The magnetic order is undecided, since the lowest states are too close to rank with confidence.", "Without a U, the gap in r²SCAN of a compound with moments on an open d shell can be several times too narrow.", "The ground state leaves out spin–orbit coupling, which is strong on Ru, and can change or remove the moments, and with them the order and any gap."]}, "run_times": {"this_property": ["r²SCAN single point with electric field gradients (27 atoms, 72 k-points, spin-polarised): 85 s on 16 vCPUs (Intel Xeon).", "r²SCAN single point (27 atoms, 72 k-points, spin-polarised): 1.7 min on 16 vCPUs (Intel Xeon).", "Together these used 50 vCPU-minutes."]}}